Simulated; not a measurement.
{"formula": "FrRbTl2Cl8", "space_group": "I-4", "property": "refractive index and optical absorption", "method": {"name": "r²SCAN+rVV10 by independent particles, moved to HSE06's gap, without excitons, local fields, phonons or spin–orbit coupling", "program": "dft", "known_error": "In our tests on 54 crystals with direct gaps over 1.2 eV, it missed the refractive index measured below the gap by 3% on average, while Abbe numbers were about a quarter too high, and absorption near the edge was often only half the measured."}, "notes": ["The onsets share the error of HSE06's gap. In our tests on 150 semiconductors to which it gave 1 to 4 eV, HSE06 missed the measured gap by 0.3 eV on average, and was up to about 1 eV too narrow in ionic ones.", "The remaining notes are on the crystal's structure and ground state.", "Nearly all the compounds of Fr from which the hull is built are copies of like elements' compounds, so a missing competing phase is likelier than usual.", "The gap of a halide in r²SCAN+rVV10 is typically 25 to 35% too narrow, by our tests."], "structure": {"cell": {"a": 7.273, "c": 15.522}, "sites": [["Fr", "2a", 0, 0, 0], ["Rb", "2c", 0, 0.5, 0.25], ["Tl", "2b", 0, 0, 0.5], ["Tl", "2d", 0, 0.5, 0.75], ["Cl", "8g", 0.1529, 0.232, 0.41], ["Cl", "8g", 0.1767, 0.7241, 0.8344]], "relaxed_in": "r²SCAN+rVV10", "starting_structure": "a guess, made by putting other elements into another crystal's structure, with its cell estimated from like compounds, by learned potentials and a fit to DFT's volumes"}, "values": {"refractive_index_at_long_wavelengths": 1.74, "electronic_permittivity": 3.04, "refractive_index_at_589_nm": 1.79, "refractive_index_at_589_nm_by_polarisation": {"across c": 1.8, "along c": 1.78}, "birefringence_at_long_wavelengths": 0.016, "birefringence_at_589_nm": 0.018, "abbe_number": 21, "onset_of_direct_absorption_at_1_per_μm_eV": 3.85, "onset_above_band_gap_eV": 0.0, "onset_of_direct_absorption_at_10_per_μm_eV": 4.17, "direct_absorption_at_589_nm_per_μm": 0, "efficiency_of_an_ideal_solar_cell_0.5_μm_thick_by_direct_absorption_percent": 0.2}, "ground_state": {"method": "r²SCAN+rVV10", "program": "dft", "energy_above_hull_meV_per_atom": 42, "magnetic_order": "none"}, "notes_on_the_results": {"notes": ["Every transition is moved up by 0.92 eV, which makes the least direct gap 3.84 eV, as in HSE06. That is also its band gap.", "The transition across r²SCAN+rVV10's least direct gap, at Γ, is allowed: its Kane energy 2|p|²/m is 1.85 eV, as a mean over polarisations (1.8 across c and 2.0 along c). That is summed over the 3 transitions within about 0.03 eV of the lowest.", "Up to 11 eV, the mean ε₂, smoothed by 0.1 eV, has peaks of 2.3 at 4.9 eV, 3.9 at 5.9 eV and 4.2 at 9.2 eV."]}, "run_times": {"this_property": ["HSE06 single point with band energies (12 atoms, 32 k-points, bands at 2 k-points): 33 s on 32 vCPUs (Intel Xeon).", "r²SCAN+rVV10 single point with independent-particle optics, 2 runs (12 atoms, 4×4×4 k-mesh): 1.8 min (1 k-point for the optics, 29 empty bands) and 8.2 min (71 empty bands, k·p interpolation between the k-points) on 4 vCPUs (Intel Xeon).", "Together these used 58 vCPU-minutes."]}}